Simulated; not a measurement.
{"formula": "Zn2SeS", "space_group": "R3m", "property": "point defect", "of": {"defect": "interstitial S"}, "method": {"name": "r²SCAN supercell at one k-point, searched from several starting structures in PBEsol, corrected for its size, and set against HSE06's band edges", "program": "VASP 6.6.1, with our DFT code for the band edges and the permittivity, and pydefect 0.10.1 for the correction", "known_error": "This sort of defect wasn't checked systematically, but donors' levels deeper than 0.1 eV were 0.4 eV from measured ones on average, and anion vacancies' 0.6 eV; formation energies were 0.5 eV off for Schottky and Frenkel pairs, nearly all in halides, and a like calculation of neutral oxygen vacancies was 0.8 eV off."}, "notes": ["Charges from +2 to −2 were calculated, in a supercell of 48 atoms whose images lie 10.3 Å apart. There, at one mean-value k-point, away from Γ, VASP relaxed 16 defect structures with PBEsol, and then, with r²SCAN, the best at each charge that the defect held. A relaxation stops, often at its first step in the second functional, once it is predicted to gain under 4 meV more in the first or 8 meV in the second, and that gain is counted. One that runs out of steps may have up to 50 meV left. The size correction (after Kumagai and Oba) uses a static permittivity of 9.0 to 9.1 by axis.", "The remaining notes are on the crystal's structure and ground state.", "The gap in r²SCAN is typically 20 to 30% too narrow, by our tests."], "caution": "Some of these results are doubtful; see the notes after them.", "structure": {"cell": {"a": 3.908, "c": 19.163}, "sites": [["Zn", "3a", 0, 0, 0], ["Zn", "3a", 0, 0, 0.4926], ["Se", "3a", 0, 0, 0.6207], ["S", "3a", 0, 0, 0.1216]], "relaxed_in": "r²SCAN", "starting_structure": "a calculated one from the Materials Project"}, "values": {"host_band_gap_eV": 2.61, "stable_charges": [1, 0], "transition_levels": [{"charges": "+1/0", "above_valence_band_eV": 0.3, "below_conduction_band_eV": 2.32}], "formation_energy_with_fermi_level_at_valence_band_top_eV": {"+2": 2.37, "+1": 2.05, "0": 2.35, "-2": 7.64}, "formation_energy_with_fermi_level_in_mid_gap_eV": 2.35, "growth_for_these_energies": {"favours_the_defect": "most", "chemical_potentials_from_elements_at_0_K_eV": {"S": -0.26}, "in_equilibrium_with": ["the phases into which the crystal would decompose, in its place", "elemental Se", "solid ZnS from the Materials Project"]}, "opposite_growth": {"chemical_potentials_from_elements_at_0_K_eV": {"S": -1.96}, "in_equilibrium_with": ["the phases into which the crystal would decompose, in its place", "elemental Zn", "solid ZnSe from the Materials Project"], "adds_to_formation_energy_eV": 1.7}, "unpaired_electrons": {"+1": 1, "0": 0}, "capture_of_a_carrier": {"charge_before": 1, "captures": "electron", "zero_phonon_line_eV": 2.32, "relaxation_energy_eV": 0.36, "mean_phonon_energy_meV": 32, "huang_rhys_factor": 11.2, "classical_barrier_to_nonradiative_capture_eV": 2.69, "emission_peak_if_radiative_eV": 1.96, "emission_width_at_300_K_eV": 0.34}}, "ground_state": {"method": "r²SCAN", "program": "our DFT code", "energy_above_hull_meV_per_atom": 13, "magnetic_order": "none"}, "notes_on_the_results": {"notes": ["Aligned by the mean electrostatic potential, HSE06's valence-band top lies 0.36 eV below r²SCAN's, and its conduction-band bottom 0.22 eV above r²SCAN's, whose gap is 2.03 eV with the supercell's settings. Unless it is said below, a deep level stays put while those edges move, so its depth changes by that edge's shift.", "No negative state was found to be stable in the gap (though the crossing (0/−2) lies only 0.03 eV inside the conduction band).", "At a charge of 0, it has 1 S at 2.05 Å and 2 Zn at 2.27 to 2.32 Å, and one S atom has moved 1.1 Å away from it. At a charge of +1, with one unpaired electron and 60% of the atoms' spin on two S, it has 1 S at 1.99 Å and 2 Zn at 2.33 to 2.38 Å, and one S atom has moved 1.2 Å away from it.", "At a charge of −2 it or the atoms near it can rearrange, but the best such structure that was found misses being stable by 0.06 eV where it comes nearest: it has 4 Zn at 2.19 to 2.33 Å, and one S atom has moved 0.7 Å away from it.", "These energies put the crystal 13 meV per atom above its competing phases of other formulas, which is within the functional's error, so it is taken as level with them, which narrows the chemical potentials' range or fixes them. From its element at 0 K, whatever else that would form, it costs 0.26 eV less.", "At a charge of +1 the defect can capture an electron from the conduction-band bottom, which frees 2.32 eV. The atoms then move, by 2.7 amu^½ Å in mass-weighted distance, and give 0.36 eV to phonons, so the emission peaks at 1.96 eV. Of that relaxation, 0.11 eV is the correction for the cell's size, mostly for the ions' polarisation beyond it. The motion and its forces are only those within the cell. By the forces that set off that motion, the phonons' mean energy is 32 meV, and so the Huang–Rhys factor is 11. That makes the band 0.25 eV wide at half its height in the cold, and 0.34 eV at 300 K. The two states' parabolas cross 2.7 eV up, which is the classical barrier to capture without light. Any error in HSE06's gap passes into these energies. Stiff modes rule the phonons' mean energy, so the Huang–Rhys factor is a lower bound. In our tests in GaN, this method's emission peaks were 0.15 to 0.9 eV too low.", "With the Fermi level at the valence-band top, the formation energy is 5.38 eV at a charge of −1. By these runs that charge is never stable, and in a larger cell the defect may not keep it.", "At a charge of +2, where it isn't stable, the last carriers may be the band's own, which only so small a cell holds near the defect. The level (+1/0) lies inside r²SCAN's own valence band, and would leave the gap if it moved with that edge to HSE06's. Each charge's spin was chosen in PBEsol, at a k-point that splits degenerate levels, so a higher one may be the true one. Only its likeliest places were calculated, so a lower one may have been missed. Only the nearest neighbours are listed, so longer bonds may be left out. HSE06 often makes so wide a gap too narrow, by a few tenths of an eV or, in the widest, by over 2 eV, so levels may lie further from one edge or both than is given, and one just inside the true gap may be missed. The edges' error also passes into the formation energies of charged states, and of those with a shallow or localised carrier.", "Another form of this crystal is 3 meV per atom lower, so this one may be unstable to a distortion that this supercell can't hold."]}, "run_times": {"this_property": ["Our DFT code, r²SCAN single point (4 atoms, 108 k-points): 5 s on 4 vCPUs (AMD EPYC).", "Our DFT code, HSE06 single point (4 atoms, 108 k-points): 12 s on 16 vCPUs (AMD EPYC).", "Our DFT code, r²SCAN single point with band energies (4 atoms, 256 k-points, bands at 4 k-points): 6 s on 4 vCPUs (AMD EPYC).", "Our DFT code, r²SCAN DFPT Γ-point phonons, permittivity and Born charges with their ground state (4 atoms, 196 k-points, further k-points of its own for the field's response): 41 s on 4 vCPUs (AMD EPYC).", "pydefect, finite-size charge corrections, 22 runs: 2 to 4 s each on 4 vCPUs (AMD EPYC), summing to 61 s.", "Its runs, timed or not, include those on the perfect crystal, and any on an element, but not those behind its hull of competing phases."]}}